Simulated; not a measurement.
{"material": "monolayer WSSe (S side down) on Ti(10-10)", "family": "contacts to monolayer semiconductors", "design": {"channel": "S-down-WSSe", "contact": "Ti", "face": "(10-10)"}, "system": "monolayer WSSe (S side down) on Ti(10-10)", "channel": "WSSe (S side down)", "contact": "Ti", "contact_structure": "hcp", "contact_face": "(10-10)", "method": "One unstrained sheet on a slab of the contact, relaxed in r²SCAN+rVV10 by our DFT code, with 0.1 eV of Gaussian smearing, from a structure that the learned potential PET-MAD had chosen and relaxed. The free sheet's HSE06 band edges, with spin–orbit shifts from r²SCAN in VASP, are placed by the electrostatic potential at the sheet's innermost atoms. The values are the cells' weighted mean.", "check_against_measurements": {"summary": "Against published spectra of 18 monolayers on clean conductors (such as those of Bruix et al.), hole barriers were 0.20 eV off (root mean square, and 0.64 at worst), and the change from one channel to another 0.13 eV off, while three monolayer transistors' electron barriers (Xing et al. and Liu et al.) were 0.16 to 0.63 eV under the calculated ones. The change from one contact to another is much less sure: in those spectra it was 0.23 eV off, no better than predicting no change (0.20), and in devices, mostly of thicker flakes that were calculated as one sheet, it was 0.34 eV off against 0.42, a gain that rests on one laboratory's series, with only 5 of 14 large calculated changes measured at half their size or more. One more measured contact gave no result, as its relaxation didn't settle. A later comparison, with one spectrum each of MoSSe, WSSe, PtTe₂, phosphorene, arsenene and PbI₂ (such as that of Sakano et al.), was worse: their hole barriers were 0.38 eV off (0.73 for phosphorene), and a change of channel 0.41 eV, against 0.73 for predicting none. Beyond those, only the dichalcogenides of Mo and W, PtSe₂, InSe and GaSe were compared. The other properties, the metallic compounds and most of the other contacts weren't.", "properties": {"electron barrier": {"bar": "missed, with an error of 0.23 eV in a change of contact in spectra, against 0.20 for predicting no change, though it met the bar in devices and, over all the spectra, for a change of channel", "least_change_taken_as_resolved": "0.45 eV"}, "hole barrier": {"bar": "missed, with an error of 0.23 eV in a change of contact in spectra, against 0.20 for predicting no change, though it met the bar in devices and, over all the spectra, for a change of channel", "least_change_taken_as_resolved": "0.45 eV"}}, "failed": {"a barrier's change between two contacts, against spectra": "an error in a change of 0.23 eV, against a bar of 0.40 and 0.20 for predicting no change, though it beat that against devices"}}, "limits": "This is an ideal, clean and static contact to an undoped sheet, unlike a metal that is evaporated straight onto one. The free sheet's edges are moved rigidly, which leaves out the contact's screening of the gap and the mixing of their states. Barriers read from transistors can be far lower. Only pure Fe, Co and Ni have spin, and no charge density wave is looked for, though a contact's free top layer can relax into one. The sheet can shift one thin slab's work function by up to about 0.3 eV.", "notes": ["its edges are moved with the potential at its middle, so once carriers enter a band that lies on one side, the barriers can be off by about 0.3 eV"], "caution": "Some of these results are doubtful; see the notes after them.", "definitions": "The electron barrier is the sheet's conduction edge less the Fermi level, and the hole barrier the Fermi level less its valence edge. The spacing is between the two facing planes of atoms. The work of separation parts the two without letting either relax.", "free_sheet": {"structure": "Janus 2H", "lattice_A": [3.233, 3.233], "ionisation_energy_eV": 5.964, "electron_affinity_eV": 4.034}, "values": {"electron_barrier_eV": 1.057, "hole_barrier_eV": 0.873, "work_function_of_slab_underside_eV": 3.945, "vacuum_level_change_on_adding_sheet_eV": 0.373, "rigid_work_of_separation_J_per_m2": 3.786, "spacing_between_outer_planes_A": 1.553}, "cells": [{"contact_thickness": "8 planes", "contact_strains": [0.0149, -0.0121], "area_A2": 108.62, "weight": 0.5, "values": {"electron_barrier_eV": 1.058, "hole_barrier_eV": 0.872, "work_function_of_slab_underside_eV": 3.932, "vacuum_level_change_on_adding_sheet_eV": 0.386, "rigid_work_of_separation_J_per_m2": 3.813, "spacing_between_outer_planes_A": 1.535}, "largest_force_eV_per_A": 0.018, "structure_from_learned_potential": {"cell_A": [[-9.699, 0.0, 0.0], [3.233, -11.199, 0.0], [0.0, 0.0, 27.673]], "symbols": ["W", "S", "Se", "W", "S", "Se", "W", "S", "Se", "W", "S", "Se", "W", "S", "Se", "W", "S", "Se", "W", "S", "Se", "W", "S", "Se", "W", "S", "Se", "W", "S", "Se", "W", "S", "Se", "W", "S", "Se", "Ti", "Ti", "Ti", "Ti", "Ti", "Ti", "Ti", "Ti", "Ti", "Ti", "Ti", "Ti", "Ti", "Ti", "Ti", "Ti", "Ti", "Ti", "Ti", "Ti", "Ti", "Ti", "Ti", "Ti", "Ti", "Ti", "Ti", "Ti", "Ti", "Ti", "Ti", "Ti", "Ti", "Ti", "Ti", "Ti", "Ti", "Ti", "Ti", "Ti", "Ti", "Ti", "Ti", "Ti", "Ti", "Ti", "Ti", "Ti", "Ti", "Ti", "Ti", "Ti", "Ti", "Ti", "Ti", "Ti", "Ti", "Ti", "Ti", "Ti", "Ti", "Ti", "Ti", "Ti"], "positions_A": [[-11.755, -15.38, 18.576], [-11.631, -13.221, 17.274], [-11.573, -13.344, 20.252], [-13.176, -12.06, 18.785], [-13.283, -10.267, 17.132], [-13.143, -10.396, 20.673], [-14.64, -9.394, 18.976], [-14.727, -7.69, 16.302], [-14.877, -7.552, 20.66], [-8.115, -14.989, 18.717], [-8.338, -13.15, 17.037], [-8.415, -13.178, 20.438], [-9.949, -12.132, 18.717], [-9.85, -10.328, 17.052], [-10.003, -10.418, 20.57], [-11.597, -9.601, 18.812], [-11.459, -7.627, 17.348], [-11.61, -7.513, 20.304], [-13.503, -6.868, 18.68], [-12.967, -4.943, 17.338], [-13.181, -4.845, 20.243], [-5.194, -15.084, 18.776], [-5.113, -13.008, 17.278], [-5.114, -13.121, 20.403], [-6.827, -12.176, 18.796], [-6.656, -10.148, 17.47], [-6.762, -10.344, 20.534], [-8.47, -9.428, 18.876], [-8.272, -7.516, 17.329], [-8.416, -7.538, 20.555], [-9.814, -6.408, 18.794], [-9.931, -4.7, 16.935], [-9.957, -4.683, 20.586], [-6.737, -6.588, 18.92], [-6.049, -4.675, 16.195], [-6.788, -4.709, 20.509], [-3.803, -1.11, 15.584], [-0.236, -0.391, 15.604], [-3.822, -4.084, 15.272], [0.905, -3.017, 15.333], [-3.004, -6.853, 15.488], [1.622, -5.7, 15.699], [-1.873, -9.588, 15.593], [2.575, -8.566, 15.525], [0.635, -10.314, 14.353], [-4.521, -9.386, 14.58], [-1.706, -2.294, 14.361], [-6.795, -0.823, 15.41], [-0.995, -5.004, 14.501], [-6.357, -3.278, 14.296], [-0.221, -7.598, 14.446], [-5.532, -6.294, 14.424], [-4.85, 0.0, 12.969], [2.829, -9.8, 12.969], [-4.041, -2.8, 12.969], [0.404, -1.4, 12.969], [-3.233, -5.6, 12.969], [1.212, -4.2, 12.969], [-2.425, -8.4, 12.969], [2.021, -7.0, 12.969], [0.202, -9.1, 11.966], [-5.052, -7.7, 11.966], [-2.223, -0.7, 11.966], [-4.243, -10.499, 11.966], [-1.414, -3.5, 11.966], [-6.668, -2.1, 11.966], [-0.606, -6.3, 11.966], [-5.86, -4.9, 11.966], [-2.021, -9.8, 10.339], [2.425, -8.4, 10.339], [-4.445, -1.4, 10.339], [0.0, 0.0, 10.339], [-3.637, -4.2, 10.339], [0.808, -2.8, 10.339], [-2.829, -7.0, 10.339], [1.616, -5.6, 10.339], [-0.202, -7.7, 9.412], [-5.456, -6.3, 9.412], [0.606, -10.499, 9.412], [-4.647, -9.1, 9.412], [-1.819, -2.1, 9.412], [-7.072, -0.7, 9.412], [-1.01, -4.9, 9.412], [-6.264, -3.5, 9.412], [-2.425, -8.4, 7.875], [2.021, -7.0, 7.875], [-4.85, 0.0, 7.875], [2.829, -9.8, 7.875], [-4.041, -2.8, 7.875], [0.404, -1.4, 7.875], [-3.233, -5.6, 7.875], [1.212, -4.2, 7.875], [-0.606, -6.3, 7.0], [-5.86, -4.9, 7.0], [0.202, -9.1, 7.0], [-5.052, -7.7, 7.0], [-2.223, -0.7, 7.0], [-4.243, -10.499, 7.0], [-1.414, -3.5, 7.0], [-6.668, -2.1, 7.0]]}, "structure_after_dft": {"cell_A": [[-9.699, 0.0, 0.0], [3.233, -11.199, 0.0], [0.0, 0.0, 27.673]], "symbols": ["W", "S", "Se", "W", "S", "Se", "W", "S", "Se", "W", "S", "Se", "W", "S", "Se", "W", "S", "Se", "W", "S", "Se", "W", "S", "Se", "W", "S", "Se", "W", "S", "Se", "W", "S", "Se", "W", "S", "Se", "Ti", "Ti", "Ti", "Ti", "Ti", "Ti", "Ti", "Ti", "Ti", "Ti", "Ti", "Ti", "Ti", "Ti", "Ti", "Ti", "Ti", "Ti", "Ti", "Ti", "Ti", "Ti", "Ti", "Ti", "Ti", "Ti", "Ti", "Ti", "Ti", "Ti", "Ti", "Ti", "Ti", "Ti", "Ti", "Ti", "Ti", "Ti", "Ti", "Ti", "Ti", "Ti", "Ti", "Ti", "Ti", "Ti", "Ti", "Ti", "Ti", "Ti", "Ti", "Ti", "Ti", "Ti", "Ti", "Ti", "Ti", "Ti", "Ti", "Ti", "Ti", "Ti", "Ti", "Ti"], "positions_A": [[-11.855, -15.37, 18.572], [-11.698, -13.266, 17.168], [-11.614, -13.392, 20.257], [-13.201, -12.136, 18.754], [-13.326, -10.296, 17.071], [-13.174, -10.472, 20.629], [-14.682, -9.443, 18.976], [-14.687, -7.699, 16.261], [-14.886, -7.598, 20.666], [-8.188, -15.022, 18.719], [-8.39, -13.23, 17.031], [-8.452, -13.22, 20.43], [-9.991, -12.235, 18.688], [-9.868, -10.396, 17.09], [-10.048, -10.494, 20.527], [-11.641, -9.637, 18.796], [-11.453, -7.674, 17.281], [-11.635, -7.56, 20.3], [-13.526, -6.995, 18.66], [-13.051, -5.0, 17.352], [-13.28, -4.907, 20.228], [-5.239, -15.132, 18.737], [-5.165, -13.045, 17.241], [-5.164, -13.186, 20.377], [-6.868, -12.212, 18.782], [-6.704, -10.168, 17.462], [-6.783, -10.409, 20.556], [-8.49, -9.455, 18.9], [-8.238, -7.58, 17.342], [-8.463, -7.589, 20.609], [-9.814, -6.489, 18.783], [-10.053, -4.712, 16.906], [-10.0, -4.739, 20.546], [-6.799, -6.67, 18.985], [-6.096, -4.757, 16.208], [-6.855, -4.731, 20.497], [-3.836, -1.165, 15.568], [-0.228, -0.356, 15.547], [-3.811, -4.112, 15.28], [0.847, -3.034, 15.304], [-2.937, -6.842, 15.407], [1.525, -5.734, 15.82], [-1.808, -9.59, 15.588], [2.537, -8.614, 15.482], [0.638, -10.398, 14.359], [-4.506, -9.447, 14.638], [-1.739, -2.247, 14.436], [-6.933, -0.842, 15.258], [-0.993, -4.971, 14.489], [-6.37, -3.348, 14.33], [-0.194, -7.648, 14.386], [-5.526, -6.301, 14.42], [-4.85, 0.0, 12.94], [2.829, -9.8, 12.94], [-4.041, -2.8, 12.94], [0.404, -1.4, 12.94], [-3.233, -5.6, 12.94], [1.212, -4.2, 12.94], [-2.425, -8.4, 12.94], [2.021, -7.0, 12.94], [0.202, -9.1, 11.986], [-5.052, -7.7, 11.986], [-2.223, -0.7, 11.986], [-4.243, -10.499, 11.986], [-1.414, -3.5, 11.986], [-6.668, -2.1, 11.986], [-0.606, -6.3, 11.986], [-5.86, -4.9, 11.986], [-2.021, -9.8, 10.381], [2.425, -8.4, 10.381], [-4.445, -1.4, 10.381], [0.0, 0.0, 10.381], [-3.637, -4.2, 10.381], [0.808, -2.8, 10.381], [-2.829, -7.0, 10.381], [1.616, -5.6, 10.381], [-0.202, -7.7, 9.46], [-5.456, -6.3, 9.46], [0.606, -10.499, 9.46], [-4.647, -9.1, 9.46], [-1.819, -2.1, 9.46], [-7.072, -0.7, 9.46], [-1.01, -4.9, 9.46], [-6.264, -3.5, 9.46], [-2.425, -8.4, 7.885], [2.021, -7.0, 7.885], [-4.85, 0.0, 7.885], [2.829, -9.8, 7.885], [-4.041, -2.8, 7.885], [0.404, -1.4, 7.885], [-3.233, -5.6, 7.885], [1.212, -4.2, 7.885], [-0.606, -6.3, 7.031], [-5.86, -4.9, 7.031], [0.202, -9.1, 7.031], [-5.052, -7.7, 7.031], [-2.223, -0.7, 7.031], [-4.243, -10.499, 7.031], [-1.414, -3.5, 7.031], [-6.668, -2.1, 7.031]]}}, {"contact_thickness": "10 planes", "contact_strains": [0.0149, -0.0121], "area_A2": 108.62, "weight": 0.5, "values": {"electron_barrier_eV": 1.056, "hole_barrier_eV": 0.874, "work_function_of_slab_underside_eV": 3.958, "vacuum_level_change_on_adding_sheet_eV": 0.359, "rigid_work_of_separation_J_per_m2": 3.759, "spacing_between_outer_planes_A": 1.572}, "largest_force_eV_per_A": 0.017, "structure_from_learned_potential": {"cell_A": [[-9.699, 0.0, 0.0], [3.233, -11.199, 0.0], [0.0, 0.0, 30.213]], "symbols": ["W", "S", "Se", "W", "S", "Se", "W", "S", "Se", "W", "S", "Se", "W", "S", "Se", "W", "S", "Se", "W", "S", "Se", "W", "S", "Se", "W", "S", "Se", "W", "S", "Se", "W", "S", "Se", "W", "S", "Se", "Ti", "Ti", "Ti", "Ti", "Ti", "Ti", "Ti", "Ti", "Ti", "Ti", "Ti", "Ti", "Ti", "Ti", "Ti", "Ti", "Ti", "Ti", "Ti", "Ti", "Ti", "Ti", "Ti", "Ti", "Ti", "Ti", "Ti", "Ti", "Ti", "Ti", "Ti", "Ti", "Ti", "Ti", "Ti", "Ti", "Ti", "Ti", "Ti", "Ti", "Ti", "Ti", "Ti", "Ti", "Ti", "Ti", "Ti", "Ti", "Ti", "Ti", "Ti", "Ti", "Ti", "Ti", "Ti", "Ti", "Ti", "Ti", "Ti", "Ti", "Ti", "Ti", "Ti", "Ti", "Ti", "Ti", "Ti", "Ti", "Ti", "Ti", "Ti", "Ti", "Ti", "Ti", "Ti", "Ti", "Ti", "Ti", "Ti", "Ti"], "positions_A": [[-11.758, -15.382, 21.115], [-11.632, -13.222, 19.811], [-11.574, -13.346, 22.79], [-13.177, -12.06, 21.324], [-13.284, -10.266, 19.671], [-13.143, -10.397, 23.213], [-14.641, -9.395, 21.516], [-14.73, -7.691, 18.835], [-14.878, -7.553, 23.202], [-8.117, -14.99, 21.256], [-8.339, -13.152, 19.576], [-8.416, -13.178, 22.977], [-9.95, -12.133, 21.256], [-9.851, -10.329, 19.592], [-10.004, -10.42, 23.109], [-11.598, -9.602, 21.352], [-11.46, -7.628, 19.887], [-11.612, -7.513, 22.844], [-13.506, -6.868, 21.219], [-12.97, -4.944, 19.877], [-13.184, -4.845, 22.781], [-5.195, -15.084, 21.316], [-5.114, -13.008, 19.818], [-5.115, -13.121, 22.943], [-6.828, -12.176, 21.335], [-6.656, -10.148, 20.009], [-6.763, -10.345, 23.073], [-8.47, -9.43, 21.416], [-8.271, -7.517, 19.871], [-8.418, -7.54, 23.095], [-9.816, -6.408, 21.334], [-9.932, -4.701, 19.475], [-9.96, -4.683, 23.126], [-6.737, -6.59, 21.462], [-6.056, -4.672, 18.729], [-6.791, -4.708, 23.049], [-3.801, -1.109, 18.123], [-0.237, -0.395, 18.144], [-3.826, -4.082, 17.814], [0.908, -3.022, 17.875], [-3.005, -6.852, 18.027], [1.619, -5.705, 18.236], [-1.873, -9.588, 18.133], [2.573, -8.569, 18.064], [0.636, -10.316, 16.887], [-4.521, -9.389, 17.118], [-1.704, -2.299, 16.898], [-6.794, -0.824, 17.951], [-0.996, -5.006, 17.041], [-6.358, -3.275, 16.829], [-0.222, -7.598, 16.983], [-5.533, -6.292, 16.96], [-4.85, 0.0, 15.508], [2.829, -9.8, 15.508], [-4.041, -2.8, 15.508], [0.404, -1.4, 15.508], [-3.233, -5.6, 15.508], [1.212, -4.2, 15.508], [-2.425, -8.4, 15.508], [2.021, -7.0, 15.508], [0.202, -9.1, 14.496], [-5.052, -7.7, 14.496], [-2.223, -0.7, 14.496], [-4.243, -10.499, 14.496], [-1.414, -3.5, 14.496], [-6.668, -2.1, 14.496], [-0.606, -6.3, 14.496], [-5.86, -4.9, 14.496], [-2.021, -9.8, 12.881], [2.425, -8.4, 12.881], [-4.445, -1.4, 12.881], [0.0, 0.0, 12.881], [-3.637, -4.2, 12.881], [0.808, -2.8, 12.881], [-2.829, -7.0, 12.881], [1.616, -5.6, 12.881], [-0.202, -7.7, 11.961], [-5.456, -6.3, 11.961], [0.606, -10.499, 11.961], [-4.647, -9.1, 11.961], [-1.819, -2.1, 11.961], [-7.072, -0.7, 11.961], [-1.01, -4.9, 11.961], [-6.264, -3.5, 11.961], [-2.425, -8.4, 10.3], [2.021, -7.0, 10.3], [-4.85, 0.0, 10.3], [2.829, -9.8, 10.3], [-4.041, -2.8, 10.3], [0.404, -1.4, 10.3], [-3.233, -5.6, 10.3], [1.212, -4.2, 10.3], [-0.606, -6.3, 9.408], [-5.86, -4.9, 9.408], [0.202, -9.1, 9.408], [-5.052, -7.7, 9.408], [-2.223, -0.7, 9.408], [-4.243, -10.499, 9.408], [-1.414, -3.5, 9.408], [-6.668, -2.1, 9.408], [-2.829, -7.0, 7.851], [1.616, -5.6, 7.851], [-2.021, -9.8, 7.851], [2.425, -8.4, 7.851], [-4.445, -1.4, 7.851], [0.0, 0.0, 7.851], [-3.637, -4.2, 7.851], [0.808, -2.8, 7.851], [-1.01, -4.9, 7.0], [-6.264, -3.5, 7.0], [-0.202, -7.7, 7.0], [-5.456, -6.3, 7.0], [0.606, -10.499, 7.0], [-4.647, -9.1, 7.0], [-1.819, -2.1, 7.0], [-7.072, -0.7, 7.0]]}, "structure_after_dft": {"cell_A": [[-9.699, 0.0, 0.0], [3.233, -11.199, 0.0], [0.0, 0.0, 30.213]], "symbols": ["W", "S", "Se", "W", "S", "Se", "W", "S", "Se", "W", "S", "Se", "W", "S", "Se", "W", "S", "Se", "W", "S", "Se", "W", "S", "Se", "W", "S", "Se", "W", "S", "Se", "W", "S", "Se", "W", "S", "Se", "Ti", "Ti", "Ti", "Ti", "Ti", "Ti", "Ti", "Ti", "Ti", "Ti", "Ti", "Ti", "Ti", "Ti", "Ti", "Ti", "Ti", "Ti", "Ti", "Ti", "Ti", "Ti", "Ti", "Ti", "Ti", "Ti", "Ti", "Ti", "Ti", "Ti", "Ti", "Ti", "Ti", "Ti", "Ti", "Ti", "Ti", "Ti", "Ti", "Ti", "Ti", "Ti", "Ti", "Ti", "Ti", "Ti", "Ti", "Ti", "Ti", "Ti", "Ti", "Ti", "Ti", "Ti", "Ti", "Ti", "Ti", "Ti", "Ti", "Ti", "Ti", "Ti", "Ti", "Ti", "Ti", "Ti", "Ti", "Ti", "Ti", "Ti", "Ti", "Ti", "Ti", "Ti", "Ti", "Ti", "Ti", "Ti", "Ti", "Ti"], "positions_A": [[-11.828, -15.404, 21.12], [-11.654, -13.304, 19.718], [-11.58, -13.432, 22.809], [-13.156, -12.176, 21.302], [-13.302, -10.33, 19.61], [-13.15, -10.503, 23.167], [-14.658, -9.48, 21.506], [-14.652, -7.727, 18.798], [-14.854, -7.644, 23.204], [-8.179, -15.063, 21.269], [-8.359, -13.268, 19.598], [-8.422, -13.26, 22.984], [-9.958, -12.274, 21.234], [-9.843, -10.432, 19.628], [-10.018, -10.524, 23.064], [-11.616, -9.674, 21.333], [-11.432, -7.704, 19.814], [-11.611, -7.596, 22.833], [-13.505, -7.024, 21.196], [-13.028, -5.032, 19.878], [-13.255, -4.95, 22.773], [-5.188, -15.184, 21.289], [-5.119, -13.117, 19.824], [-5.124, -13.23, 22.927], [-6.837, -12.269, 21.328], [-6.681, -10.233, 19.99], [-6.754, -10.451, 23.085], [-8.458, -9.493, 21.429], [-8.2, -7.62, 19.872], [-8.435, -7.634, 23.147], [-9.784, -6.535, 21.32], [-10.021, -4.737, 19.468], [-9.97, -4.784, 23.082], [-6.769, -6.716, 21.53], [-6.092, -4.784, 18.752], [-6.814, -4.782, 23.051], [-3.814, -1.184, 18.106], [-0.083, -0.188, 17.914], [-3.811, -4.12, 17.816], [0.855, -3.011, 17.828], [-2.911, -6.848, 17.938], [1.528, -5.765, 18.346], [-1.785, -9.618, 18.138], [2.578, -8.58, 17.972], [0.641, -10.4, 16.902], [-4.462, -9.482, 17.181], [-1.712, -2.219, 16.984], [-6.851, -0.878, 17.83], [-0.986, -4.959, 17.046], [-6.38, -3.387, 16.862], [-0.199, -7.655, 16.92], [-5.511, -6.318, 16.961], [-4.85, 0.0, 15.469], [2.829, -9.8, 15.469], [-4.041, -2.8, 15.469], [0.404, -1.4, 15.469], [-3.233, -5.6, 15.469], [1.212, -4.2, 15.469], [-2.425, -8.4, 15.469], [2.021, -7.0, 15.469], [0.202, -9.1, 14.536], [-5.052, -7.7, 14.536], [-2.223, -0.7, 14.536], [-4.243, -10.499, 14.536], [-1.414, -3.5, 14.536], [-6.668, -2.1, 14.536], [-0.606, -6.3, 14.536], [-5.86, -4.9, 14.536], [-2.021, -9.8, 12.901], [2.425, -8.4, 12.901], [-4.445, -1.4, 12.901], [0.0, 0.0, 12.901], [-3.637, -4.2, 12.901], [0.808, -2.8, 12.901], [-2.829, -7.0, 12.901], [1.616, -5.6, 12.901], [-0.202, -7.7, 12.013], [-5.456, -6.3, 12.013], [0.606, -10.499, 12.013], [-4.647, -9.1, 12.013], [-1.819, -2.1, 12.013], [-7.072, -0.7, 12.013], [-1.01, -4.9, 12.013], [-6.264, -3.5, 12.013], [-2.425, -8.4, 10.362], [2.021, -7.0, 10.362], [-4.85, 0.0, 10.362], [2.829, -9.8, 10.362], [-4.041, -2.8, 10.362], [0.404, -1.4, 10.362], [-3.233, -5.6, 10.362], [1.212, -4.2, 10.362], [-0.606, -6.3, 9.474], [-5.86, -4.9, 9.474], [0.202, -9.1, 9.474], [-5.052, -7.7, 9.474], [-2.223, -0.7, 9.474], [-4.243, -10.499, 9.474], [-1.414, -3.5, 9.474], [-6.668, -2.1, 9.474], [-2.829, -7.0, 7.876], [1.616, -5.6, 7.876], [-2.021, -9.8, 7.876], [2.425, -8.4, 7.876], [-4.445, -1.4, 7.876], [0.0, 0.0, 7.876], [-3.637, -4.2, 7.876], [0.808, -2.8, 7.876], [-1.01, -4.9, 7.041], [-6.264, -3.5, 7.041], [-0.202, -7.7, 7.041], [-5.456, -6.3, 7.041], [0.606, -10.499, 7.041], [-4.647, -9.1, 7.041], [-1.819, -2.1, 7.041], [-7.072, -0.7, 7.041]]}}], "notes_on_the_results": {"notes": ["in the first cell, the contact's top atoms have rearranged, by up to 0.73 Å over the learned potential's relaxation and DFT's, while the slab's underside was held flat, so the barriers and the step in the vacuum level include any change that this makes in the contact", "in the first cell, the atoms of the sheet's lowest plane lie from 0.71 to 1.96 Å over the contact's top plane, and the barriers are means over places that differ by up to 0.67 eV", "in the second cell, the contact's top atoms have rearranged, by up to 0.77 Å over the learned potential's relaxation and DFT's, while the slab's underside was held flat, so the barriers and the step in the vacuum level include any change that this makes in the contact", "in the second cell, the atoms of the sheet's lowest plane lie from 0.75 to 1.98 Å over the contact's top plane, and the barriers are means over places that differ by up to 0.68 eV", "the sheet is polar, so its ionisation energy and affinity are those of the side that faces the contact; on the free sheet's far side the vacuum level differs from that side's by −0.71 eV, in r²SCAN", "a bond in the sheet has changed by over 10%, so the barriers only say where the free sheet's edges would lie"]}, "run_times": ["starting structure from the learned potential PET-MAD, 2 runs (100 to 116 atoms): 122 to 153 s each on 16 vCPUs (AMD EPYC).", "r²SCAN+rVV10 relaxation in our DFT code, 2 runs (100 to 116 atoms): 622 to 864 s each on 60 vCPUs (AMD EPYC).", "r²SCAN+rVV10 single point in our DFT code, 2 runs (100 to 116 atoms): 279 to 312 s each on 60 vCPUs (AMD EPYC).", "r²SCAN+rVV10 single points on the whole and its two parts in our DFT code, 2 runs (100 to 116 atoms): 146 to 307 s each on 60 vCPUs (AMD EPYC)."]}